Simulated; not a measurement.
{"formula": "NaAu(SO4)2", "space_group": "P2_1/c", "property": "orbital make-up of the electronic states", "method": {"name": "r²SCAN, with Löwdin's projections of the states", "program": "our DFT code", "known_error": "In our tests on 61 crystals, our DFT code and VASP agreed within 0.05 eV on a centre and 1 point on a share nine times in ten, but another choice of orbitals often changes a share by 10 to 60% of itself, and typically moves a centre by 0.1 eV, or by 0.3 for an early metal's d and 0.7 for a metal's p."}, "notes": ["Our DFT code projects the states on free atoms' orbitals, made orthogonal by Löwdin's method, and our own script averages over energy, so counts and shares are approximate.", "A shell's centre is the mean energy of the middle 80% of its filled states, over all its element's atoms, and its marks are the means around their 10% and 90% points. Its count includes its share of the bonds, so a formally empty shell has one too.", "What a shell has below the lowest energy that is counted, as in the 2s bands of N, O and F, is left out, so its count can be short.", "Energies are from the valence-band top, and states are counted down to −12 eV. A shell may have gaps between its marks, so its centre is a mean and needn't be a level. Weight in a distant band can pull a mark far out, and the centre too.", "The shares of the highest filled and the lowest empty state are means over any states that are degenerate with them. Those within 0.3 eV can differ, since a flatter band nearby can outweigh that state.", "The rest of the states lies in shells that aren't named, such as most elements' outer s, or in no orbital, as between the atoms. Most metals' empty p shells aren't projected on, so their neighbours' counts and shares take in part of that weight.", "These states are calculated without spin–orbit coupling, which would split Au 5d.", "The remaining notes are on the crystal's structure and ground state.", "In our tests on compounds of Rh, Ir, Pd, Pt or Au with oxygen or a halogen, the gap in r²SCAN was typically 30 to 50% narrower than HSE06's, which may itself be too wide."], "values": {"filled_shells": {"Au 5d": {"electrons_per_atom": 8.9, "centre_eV": -3.25, "lower_mark_eV": -6.8, "upper_mark_eV": -1.1}, "S 3p": {"electrons_per_atom": 1.3, "centre_eV": -6.11, "lower_mark_eV": -8.3, "upper_mark_eV": -2.9}, "O 2p": {"electrons_per_atom": 4.8, "centre_eV": -3.07, "lower_mark_eV": -7.3, "upper_mark_eV": -0.5}}, "shares_within_0.3_eV_of_the_valence_band_top_percent": {"O 2p": 88, "Au 5d": 11, "the rest": 1}, "shares_within_0.3_eV_of_the_conduction_band_bottom_percent": {"O 2p": 50, "Au 5d": 41, "S 3p": 1, "the rest": 7}, "shares_of_the_highest_filled_state_percent": {"O 2p": 84, "Au 5d": 15, "the rest": 1}, "shares_of_the_lowest_empty_state_percent": {"O 2p": 49, "Au 5d": 41, "S 3p": 1, "the rest": 8}}, "structure": {"cell": {"a": 4.715, "b": 8.373, "c": 9.165, "beta": 114.73}, "sites": [["Na", "2a", 0, 0, 0], ["Au", "2c", 0, 0, 0.5], ["S", "4e", 0.3968, 0.2093, 0.3868], ["O", "4e", 0.2337, 0.1097, 0.2497], ["O", "4e", 0.2467, 0.7047, 0.0602], ["O", "4e", 0.3185, 0.1233, 0.8709], ["O", "4e", 0.365, 0.1404, 0.5352]], "relaxed_in": "r²SCAN", "starting_structure": "a measured one from the Crystallography Open Database"}, "ground_state": {"method": "r²SCAN", "program": "our DFT code", "energy_above_hull_meV_per_atom": 0, "magnetic_order": "none"}, "run_times": {"this_property": ["Our DFT code, r²SCAN single point with density of states (24 atoms, 54 k-points, 588-point k-mesh for the density of states): 34 s on 16 vCPUs (AMD EPYC)."]}}